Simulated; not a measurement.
{"formula": "ZrSnO3", "space_group": "R-3", "property": "one free layer's structure and bands, and the energy to peel it off the crystal", "method": {"name": "r²SCAN+rVV10, with HSE06 for the gap that is marked so", "program": "dft", "known_error": "In our tests its exfoliation energies lay within the wide scatter of measurements for three crystals and 35% under the one measurement for a fourth, the gaps of 11 monolayers were on average a fifth narrower than tunnelling spectra give on a substrate (which itself narrows them), and the ionisation energies of three dichalcogenides were within 0.15 eV of the usual values on a substrate, so that with the narrow gaps their affinities came out 0.4 to 0.6 eV too large, while wide-gap BN's ionisation energy was 1.5 eV too small. Those tests were all without HSE06."}, "notes": ["The layer's other figures leave out spin–orbit coupling.", "The layer was relaxed with about 14 Å of vacuum between its images, keeping its symmetry, and wasn't tested for distortions or unstable vibrations. Its cell is converged to about 0.3% by its stress, with any steps made between relaxations in fixed cells.", "The space group and the ground state are the bulk crystal's, as are the sizes of the errors in the later notes, though their warnings about the method hold for the layer too.", "The remaining notes are on the crystal's structure and ground state.", "The gap in r²SCAN+rVV10 is typically 20 to 30% too narrow, by our tests."], "caution": "Some of these results are doubtful; see the notes after them.", "structure": {"free_layer": {"layer_group_in_its_standard_setting": "p-31m", "cell": {"a": 5.425, "b": 5.425, "gamma": 120.0}, "columns": ["element", "x", "y", "height_Å"], "atoms": [["Zr", 0.3333, 0.6667, 0.0], ["Zr", 0.6667, 0.3333, 0.0], ["Sn", 0.0, 0.0, -2.19], ["Sn", 0.0, 0.0, 2.19], ["O", 0.0, 0.6581, -1.101], ["O", 0.3419, 0.3419, -1.101], ["O", 0.6581, 0.0, -1.101], ["O", 0.0, 0.3419, 1.101], ["O", 0.3419, 0.0, 1.101], ["O", 0.6581, 0.6581, 1.101]], "relaxed_in": "r²SCAN+rVV10"}, "bulk_crystal": {"cell": {"a": 5.425, "c": 20.283}, "sites": [["Zr", "6c", 0, 0, 0.1677], ["Sn", "6c", 0, 0, 0.392], ["O", "18f", 0.0017, 0.3425, 0.5542]], "relaxed_in": "r²SCAN+rVV10", "starting_structure": "a calculated one from the Alexandria database"}}, "values": {"exfoliation_energy_meV_per_Å2": 14.8, "exfoliation_energy_meV_per_atom": 38, "layer_band_gap_eV": 3.45, "layer_gap_is_direct": false, "layer_least_direct_gap_eV": 3.73, "layer_valence_top_at": "Γ", "layer_conduction_bottom_at": "K", "layer_band_gap_hse06_eV": 4.16, "layer_band_gap_with_spin_orbit_eV": 3.43, "layer_ionisation_energy_eV": 5.87, "layer_electron_affinity_eV": 2.42, "layer_magnetic_order": "none", "layer_thickness_between_outermost_nuclei_Å": 4.38, "layer_strain_when_freed_percent": 0.0, "layer_spacing_in_the_crystal_Å": 6.76, "shortest_contact_between_layers_Å": 3.91}, "ground_state": {"method": "r²SCAN+rVV10", "program": "dft", "energy_above_hull_meV_per_atom": 165, "magnetic_order": "none"}, "notes_on_the_results": {"notes": ["Where the edges lie is less sure than the gap, since other valleys may come close.", "In HSE06, by the DFT code, at the same positions and without spin–orbit coupling, the layer's gap is 4.16 eV, indirect by 0.28 eV. The crystal's gap in HSE06 is 2.94 eV.", "In the DFT code's r²SCAN+rVV10, the layer's gap is 3.43 eV with spin–orbit coupling and 3.45 eV without.", "The shortest contact between the crystal's layers is Sn–O, which may be partly a chemical bond, unlike those in the van der Waals crystals of our tests."]}, "run_times": {"this_property": ["r²SCAN+rVV10 single point, 5 runs (10 atoms): from 6 s (32 k-points, cell with vacuum) to 10 s (100 k-points) on 4 vCPUs (AMD EPYC), summing to 39 s.", "r²SCAN+rVV10 relaxation in a fixed cell, 2 runs (10 atoms, 25 k-points, cell with vacuum, 5 steps): 5 to 12 s each on 16 vCPUs.", "r²SCAN+rVV10 single point with band energies, 2 runs (10 atoms, 25 k-points, bands at 39 k-points, cell with vacuum): 6 to 7 s each on 16 vCPUs (AMD EPYC).", "r²SCAN+rVV10 single point with band energies, 8 runs (10 atoms, 25 k-points, cell with vacuum): from 7 s (bands at 6 k-points) to 12 s (bands at 28 k-points) on 4 vCPUs (AMD EPYC), summing to 72 s.", "HSE06 single point with band energies, 2 runs (10 atoms): 16 s (16 k-points, bands at 4 k-points, cell with vacuum) and 22 s (81 k-points, bands at 2 k-points) on 16 vCPUs (AMD EPYC).", "r²SCAN+rVV10+SOC single point with band energies (10 atoms, 32 k-points, bands at 10 k-points, cell with vacuum): 15 s on 16 vCPUs (AMD EPYC).", "Together these used 30 vCPU-minutes."]}}